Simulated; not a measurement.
{"formula": "BaPd(IO3)4", "space_group": "P1", "property": "dielectric response", "method": {"name": "r²SCAN perturbation theory, at 0 K", "program": "dft", "known_error": "In our tests against measurements, in r²SCAN, electronic permittivities under 5, in transition metals' compounds, were typically 10% off (4 crystals), and static ones under 20 were 4% off (85, mostly measured at room temperature)."}, "notes": ["The indices and the reflectance, at normal incidence, hold well below the gap and above the vibrations, and the polarisability is by Clausius and Mossotti's relation. A single permittivity is a mean over directions, and the single index and the reflectance follow from the mean electronic permittivity. The principal indices are listed lowest first, and the birefringence is their spread.", "Tensors have x along a and y in the plane of a and b, and a Born tensor is that of the atom at its site's listed position, with a row for each direction of the field. An element's sites are numbered in the structure's order.", "The listed frequencies are harmonic, at Γ and transverse, with each degenerate set given once. Stability away from Γ wasn't calculated.", "The static permittivity is for a cell that keeps its shape, so it leaves out any part from a piezoelectric strain.", "The values leave out spin–orbit coupling.", "The remaining notes are on the crystal's structure and ground state.", "In our tests on compounds of Rh, Ir, Pd, Pt or Au with oxygen or a halogen, the gap in r²SCAN was typically 30 to 50% narrower than HSE06's, which may itself be too wide."], "values": {"static_permittivity": 8.6, "electronic_permittivity": 3.88, "ionic_permittivity": 4.71, "refractive_index": 1.97, "principal_refractive_indices": [1.793, 1.995, 2.11], "birefringence": 0.317, "reflectance_below_the_gap": 0.107, "electronic_polarisability_Å3_per_formula_unit": 35.6, "static_permittivity_tensor": [[7.32, -0.05, 0.32], [-0.05, 8.15, -0.59], [0.32, -0.59, 10.3]], "electronic_permittivity_tensor": [[3.22, 0.06, 0], [0.06, 3.99, -0.08], [0, -0.08, 4.44]], "born_charges_e": [{"site": "Ba", "mean": 2.96, "tensor": [[3.07, -0.1, 0.15], [0.05, 3.06, 0.35], [-0.17, 0.34, 2.75]]}, {"site": "Pd", "mean": 1.52, "tensor": [[0.23, 0.11, -0.33], [0.08, 2.05, 0.05], [-0.38, -0.07, 2.29]]}, {"site": "I1", "mean": 3.93, "tensor": [[3.2, 0.47, 0.24], [0.05, 3.67, -1.29], [-0.04, -0.48, 4.92]]}, {"site": "I2", "mean": 3.82, "tensor": [[2.79, -0.09, 0.37], [-0.6, 4.05, -0.19], [0.15, 0.64, 4.62]]}, {"site": "I3", "mean": 4.0, "tensor": [[2.51, 0.03, -0.32], [0.57, 4.38, 0.22], [-0.21, -0.4, 5.09]]}, {"site": "I4", "mean": 3.47, "tensor": [[3.12, -0.17, 0.14], [0.48, 2.68, -0.02], [0.26, -0.22, 4.62]]}, {"site": "O1", "mean": -1.82, "tensor": [[-1.58, -0.42, -0.15], [-0.72, -2.25, -0.25], [-0.6, -1.02, -1.64]]}, {"site": "O2", "mean": -1.43, "tensor": [[-0.98, 0.01, -0.08], [0.43, -1.87, 0.56], [-0.6, 0.84, -1.44]]}, {"site": "O3", "mean": -1.43, "tensor": [[-1.11, 0.28, 0.06], [0.94, -1.35, -0.49], [0.5, -0.48, -1.84]]}, {"site": "O4", "mean": -1.98, "tensor": [[-1.32, -0.02, 0.5], [-0.33, -1.43, 1.3], [0.76, 0.47, -3.19]]}, {"site": "O5", "mean": -1.34, "tensor": [[-0.75, 0.05, 0.15], [-0.51, -1.14, -0.7], [-0.83, -0.65, -2.12]]}, {"site": "O6", "mean": -1.39, "tensor": [[-1.48, -0.48, -0.03], [-0.56, -1.58, 0.42], [0.08, 0.5, -1.1]]}, {"site": "O7", "mean": -1.67, "tensor": [[-1.06, 0.29, -0.44], [0.2, -1.07, 0.6], [0.15, 0.55, -2.87]]}, {"site": "O8", "mean": -2.02, "tensor": [[-1.31, 0.07, 0.16], [-0.35, -1.57, 0.68], [0.84, 0.8, -3.19]]}, {"site": "O9", "mean": -1.6, "tensor": [[-1.41, -0.53, -0.56], [-0.13, -2.16, -0.46], [-0.37, -0.4, -1.23]]}, {"site": "O10", "mean": -1.81, "tensor": [[-1.38, 0.34, -0.08], [0.93, -2.81, -0.14], [0.02, -0.1, -1.25]]}, {"site": "O11", "mean": -1.53, "tensor": [[-1.42, 0.4, 0.49], [0.08, -1.64, -0.28], [0.6, -0.82, -1.54]]}, {"site": "O12", "mean": -1.69, "tensor": [[-1.14, -0.26, -0.26], [-0.6, -1.04, -0.37], [-0.17, 0.51, -2.89]]}], "infrared_active_frequencies_cm-1": [56, 62, 71, 77, 80, 85, 93, 103, 107, 117, 123, 128, 130, 135, 147, 161, 165, 170, 180, 192, 199, 208, 217, 248, 279, 293, 295, 310, 318, 323, 329, 336, 340, 368, 378, 485, 491, 502, 509, 641, 652, 672, 707, 716, 732, 746, 763, 768, 787, 795, 809], "permittivity_that_each_adds": [0.28, 0.15, 0.2, 0.29, 0.47, 0.04, 0.16, 0.54, 0.04, 0.09, 0.07, 0.03, 0.02, 0.02, 0.05, 0.07, 0.11, 0.01, 0.02, 0.03, 0.03, 0.12, 0.05, 0.04, 0.16, 0.04, 0.18, 0.02, 0.14, 0.1, 0.03, 0.09, 0.06, 0.04, 0.04, 0.02, 0.04, 0.04, 0.03, 0.08, 0.14, 0.03, 0.19, 0.08, 0.04, 0.12, 0.01, 0.02, 0.01, 0.01, 0.0], "other_optical_frequencies_cm-1": [], "highest_polar_longitudinal_frequency_cm-1": 816}, "structure": {"cell": {"a": 5.835, "b": 7.374, "c": 8.109, "alpha": 105.35, "beta": 94.36, "gamma": 112.66}, "sites": [["Ba", "1a", 0.0008, 0.0003, 0.0003], ["Pd", "1a", 0.2191, 0.9977, 0.4747], ["I", "1a", 0.3011, 0.6928, 0.6898], ["I", "1a", 0.3075, 0.6432, 0.1739], ["I", "1a", 0.6111, 0.3441, 0.848], ["I", "1a", 0.6823, 0.308, 0.3425], ["O", "1a", 0.0326, 0.3955, 0.0943], ["O", "1a", 0.0801, 0.7809, 0.5928], ["O", "1a", 0.111, 0.7894, 0.2356], ["O", "1a", 0.1692, 0.697, 0.8862], ["O", "1a", 0.2919, 0.2109, 0.7066], ["O", "1a", 0.3401, 0.2131, 0.3528], ["O", "1a", 0.424, 0.6436, 0.3865], ["O", "1a", 0.483, 0.3109, 0.0417], ["O", "1a", 0.5765, 0.9396, 0.774], ["O", "1a", 0.6306, 0.6018, 0.8781], ["O", "1a", 0.688, 0.0639, 0.2283], ["O", "1a", 0.8121, 0.3393, 0.5637]], "relaxed_in": "r²SCAN", "starting_structure": "a measured one from the Crystallography Open Database"}, "ground_state": {"method": "r²SCAN", "program": "dft", "energy_above_hull_meV_per_atom": 0, "magnetic_order": "none"}, "notes_on_the_results": {"notes": ["Of the 4.71 that the ions add to the mean permittivity, 0.54 comes from the vibration at 103 cm⁻¹ (kinetic energy 46% Ba, 31% I and 17% O) and 0.47 from that at 80 cm⁻¹ (51% I and 38% O). The lowest vibration that adds 0.1 or more is at 56 cm⁻¹ (42% I, 36% Ba and 20% O), and adds 0.28. The polar vibrations' mean frequency, weighted by what each adds and taken over inverse squares, is 107 cm⁻¹.", "The lowest optical vibration's kinetic energy is 42% I, 36% Ba and 20% O, and the highest one's 90% O."]}, "run_times": {"this_property": ["r²SCAN DFPT Γ-point phonons, permittivity and Born charges with their ground state (18 atoms, 60 k-points, further k-points of its own for the field's response): 2.2 min on 16 vCPUs (Intel Xeon)."]}}